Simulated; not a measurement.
{"formula": "MnSiO3", "space_group": "C2/c", "property": "relaxed structure and ground state", "method": {"name": "AM05", "program": "VASP 6.6.1", "in_general": "The crystal is relaxed with density functional theory in VASP, a plane-wave PAW code, using AM05, a GGA functional, with spin. DFT starts from a learned potential's guess (PET-MAD or PET-OMat) where that lies near the starting structure, and from the starting structure too where the guess goes far. A few collinear magnetic orders are tried wherever a moment survives, and the relaxation keeps the starting symmetry unless such an order lowers it. All this is at 0 K, for perfectly ordered crystals, without zero-point energy, spin–orbit coupling, a Hubbard U or long-range dispersion forces. VASP gives the energies, forces and stresses, and our own optimiser moves the atoms and the cell, with the stress corrected for the finite cutoff."}, "structure": {"cell": {"a": 10.017, "b": 9.498, "c": 5.33, "beta": 111.09}, "sites": [["Mn", "4e", 0, 0.1193, 0.25], ["Mn", "4e", 0, 0.7678, 0.25], ["Si", "8f", 0.199, 0.4175, 0.2313], ["O", "8f", 0.1233, 0.266, 0.1312], ["O", "8f", 0.1254, 0.0852, 0.6503], ["O", "8f", 0.1464, 0.4765, 0.4699]], "relaxed_in": "AM05", "starting_structure": "a measured one from the Crystallography Open Database", "before_relaxation": {"space_group": "P2_1/c", "cell": {"a": 9.627, "b": 9.179, "c": 5.298, "beta": 103.29}, "sites": [["Mn", "4e", 0.2465, 0.0181, 0.4757], ["Mn", "4e", 0.249, 0.6507, 0.4809], ["Si", "4e", 0.0498, 0.1646, 0.805], ["Si", "4e", 0.4569, 0.1615, 0.2431], ["O", "4e", 0.1017, 0.2106, 0.1166], ["O", "4e", 0.1226, 0.659, 0.768], ["O", "4e", 0.1294, 0.0185, 0.7544], ["O", "4e", 0.3709, 0.6587, 0.1921], ["O", "4e", 0.3794, 0.0058, 0.2156], ["O", "4e", 0.3976, 0.2367, 0.4846]]}}, "values": {"volume_Å3_per_atom": 11.83, "density_g_per_cm3": 3.68, "band_gap_eV": 1.93, "least_direct_gap_eV": 1.93, "magnetic_order": "antiferromagnetic", "net_spin_moment_μB_per_formula_unit": 0.0, "largest_atomic_spin_moment_μB": 3.99}, "measured": ["The calculation began from the structure of COD 1544671 (Tokonami et al., Mineralogical Journal 9, 424, 1979)."], "notes_on_the_results": {"notes": ["Relaxed MnSiO₃: space group C2/c, 20 atoms in the primitive cell, 11.83 Å³ per atom, 3.68 g/cm³", "The crystal began in space group P2_1/c with 40 atoms in the primitive cell, and ended within 0.03 Å of this higher symmetry.", "Neighbours: Mn1 has 6 O (2 at 2.08, 2 at 2.10 and 2 at 2.47 Å) [MnO₆ octahedron, uneven bonds, angles 76 to 102°]. Mn2 has 4 O (2 at 1.99 and 2 at 2.07 Å) [MnO₄, with angles of 93, 95, 99 and 161°]. Si has 4 O (1 at 1.62 and 3 at 1.64 Å) [SiO₄ tetrahedron, angles 107 to 115°]. O1 has 1 Si at 1.62 Å and 2 Mn at 1.99 and 2.10 Å. O2 has 1 Si at 1.64 Å and 3 Mn (1 at 2.07, 1 at 2.08 and 1 at 2.47 Å). O3 has 2 Si at 1.64 Å (140° apart). The shortest Mn–Mn distance is 2.87 Å, Si–Si 3.09 Å and Mn–Si 3.16 Å.", "DFT ends in this structure both from the starting structure and from a learned potential's guess.", "Elemental O couldn't be calculated in AM05, so there is no formation energy.", "Magnetism: antiferromagnetic, with no net moment. Spins are opposed in all of the Mn1–Mn2 pairs at 2.87 Å and in all at 3.34 Å. The moments within atomic spheres, whose radii are about 0.4 of each atom's shortest bond and so grow with it, are Mn2 ±3.82, Mn1 ±3.99 μB.", "This is the lowest state found from 32 collinear starts. On one structure close to the final one, rougher runs with fewer k-points give the states these energies in meV per Mn, by the share of pairs that are opposed: this order (all of Mn1–Mn2 at 2.87 Å, all at 3.34 Å, all of Mn2–Mn2 at 4.76 Å and none at 5.74 Å), −120; all of Mn1–Mn2 at 2.87 Å, all at 3.34 Å, half of Mn2–Mn2 at 4.76 Å and all at 5.74 Å, −119; all of Mn1–Mn2 at 2.87 Å, all at 3.34 Å, none of Mn2–Mn2 at 4.76 Å and none at 5.74 Å, −119; parallel, 0. With each relaxed and with the full k-points, this state lies 73 meV per Mn below parallel spins. The list leaves out further states, from −116 up.", "Band gap (AM05): 1.93 eV, direct. That is in the zone of the magnetic cell, which is twice as large as the crystal's primitive cell and folds its bands."]}, "run_times": {"this_calculation": ["The learned potential PET-OMat, first guess at the structure, which DFT may not use (40 atoms): 13 s on 4 vCPUs (Intel Xeon).", "VASP, AM05 single point, 39 runs (spin-polarised, light settings): from 2.2 min (40 atoms, 12 k-points) to 32 min (80 atoms, 16 k-points) on 32 vCPUs, summing to 4.0 h.", "The learned potential PET-OMat, finite-difference Hessian to precondition DFT's relaxation, 10 runs (40 atoms): 14 to 21 s each on 4 vCPUs (AMD EPYC), summing to 2.8 min.", "VASP, AM05 relaxation, 10 runs (40 atoms, spin-polarised): from 23 min (12 k-points, 8 steps) to 2.1 h (54 k-points, 3 steps) on 32 vCPUs, summing to 9.7 h.", "VASP, AM05 single point with band energies (40 atoms, 54 k-points, bands at 110 k-points, spin-polarised): 47 min on 32 vCPUs (AMD EPYC).", "Together these used 463 vCPU-hours."]}}